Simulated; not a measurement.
{"formula": "HoPSe2S2", "space_group": "P-1", "property": "relaxed structure and formation energy", "method": {"name": "r²SCAN+rVV10", "program": "our DFT code", "known_error": "On layered crystals in our tests, it missed measured formation enthalpies by 0.08 eV per atom and volumes by 1.9% on average. Its competing phases and elements may have used any of our builds. Put on one zero, their energies agreed within 0.13 meV per atom in nine of ten, but about one magnetic run in fifty ended in another state."}, "notes": ["A learned potential took the relaxation's first steps, and DFT finished it. No distortion of lower symmetry was looked for, except any that an order of spins or orbitals brings, so the crystal may be unstable against one.", "The hull is built from a list of measured and predicted phases of these elements, in the same method. Most of those were relaxed by a learned potential and then loosely by DFT, which in a few left the potential's cell as it was.", "A label such as Se1 counts that element's sites, in the structure's order.", "Our list of phases has no other structure of this formula, so none was compared.", "Ho is calculated as trivalent, with its 4f electrons held in the core, so their moment and levels are left out. Its PAW file is pslibrary's, regenerated with an added f projector that was set by agreement with VASP.", "Holding 4f in the core leaves false steps in formation energy from one lanthanide to the next. The energy above the hull mostly cancels these steps. A frozen 4f shell overstates the lanthanides' contraction. In our r²SCAN tests against measured cells, insulators' volumes were typically 2% too large with Pr or Nd and 1 to 2% too small with Dy to Tm, against 0.5% too large with Y, La or Lu.", "The gap in r²SCAN+rVV10 is typically 20 to 30% too narrow, by our tests."], "values": {"formation_energy_eV_per_atom": -1.105, "energy_above_hull_meV_per_atom": 0, "band_gap_eV": 1.98, "gap_is_direct": false, "least_direct_gap_eV": 2.13, "density_g_per_cm3": 4.7, "volume_Å3_per_atom": 24.61, "magnetic_order_without_4f_moments": "none", "dimensions_of_bonding": 2, "is_polar": false, "nearest_neighbours_Å": {"P–S": 2.0, "P–Se": 2.22, "Ho–S": 2.7}, "neighbours": {"Ho": "3 S (1 at 2.70, 1 at 2.78 and 1 at 2.80 Å) and 4 Se at 2.91 to 3.06 Å [2 more Se at 4.01 to 4.06 Å]", "P": "2 S at 2.00 and 2.07 Å and 2 Se at 2.22 and 2.23 Å", "Se1": "1 P at 2.22 Å and 2 Ho at 2.92 and 2.97 Å", "Se2": "1 P at 2.23 Å and 2 Ho at 2.91 and 3.06 Å", "S1": "1 P at 2.07 Å and 2 Ho at 2.78 and 2.80 Å", "S2": "1 P at 2.00 Å and 1 Ho at 2.70 Å"}, "shortest_distances_of_other_pairs_Å": {"Ho–P": 3.38}, "lowest_mixture_of_other_formulas": [{"formula": "HoPS4", "space_group": "I4_1/acd", "share_of_atoms": 0.5, "formation_energy_eV_per_atom": -1.227, "structure_is_from": "the Materials Project"}, {"formula": "HoPSe4", "space_group": "P-1", "share_of_atoms": 0.5, "formation_energy_eV_per_atom": -0.982, "structure_is_from": "OQMD"}], "energy_above_that_mixture_meV_per_atom": 0}, "structure": {"cell": {"a": 6.476, "b": 6.717, "c": 6.843, "alpha": 85.88, "beta": 87.26, "gamma": 84.72}, "sites": [["Ho", "2i", 0.2055, 0.2057, 0.0651], ["P", "2i", 0.3046, 0.763, 0.7964], ["Se", "2i", 0.1071, 0.5205, 0.7469], ["Se", "2i", 0.3794, 0.7656, 0.1107], ["S", "2i", 0.0998, 0.0132, 0.7421], ["S", "2i", 0.4364, 0.2472, 0.3761]], "relaxed_in": "r²SCAN+rVV10", "before_relaxation": {"source": "a calculated one from the Open Quantum Materials Database", "space_group": "P-1", "cell": {"a": 6.521, "b": 6.786, "c": 7.718, "alpha": 88.06, "beta": 86.86, "gamma": 84.34}, "sites": [["Ho", "2i", 0.2024, 0.2076, 0.0573], ["P", "2i", 0.309, 0.7579, 0.8163], ["Se", "2i", 0.1152, 0.5109, 0.7731], ["Se", "2i", 0.378, 0.7728, 0.0968], ["S", "2i", 0.1004, 0.0026, 0.7682], ["S", "2i", 0.4297, 0.253, 0.3353]]}}, "notes_on_the_results": {"notes": ["Through its 4 Se and 3 S, Ho shares edges with 3 Ho and 3 P, and a corner with 1 P. Through its 2 Se and 2 S, P shares edges with 3 Ho, and a corner with 1 Ho.", "The strongest bonds, judged by their lengths, form layers, and the shortest contact between those is S–S at 3.61 Å.", "The formation energy is relative to hcp Ho (taken without spin, though weak 5d moments would lower that metal by about 20 meV per atom in r²SCAN with 4f frozen), black P (measured enthalpies usually start from red P or else from white P, which lies higher), trigonal Se and orthorhombic S₈.", "No moments survive from a start with parallel spins.", "The band gap is indirect, from the zone-boundary point k = (0.5, 0, 0) to a point near k = (0.1, 0, 0.33). The least direct gap lies at Γ. Here k is in the reciprocal axes of the conventional cell."]}, "run_times": {"relaxation_and_ground_state": ["The learned potential PET-OMat, first guess at the structure, which DFT may not use (12 atoms): 14 s on 4 vCPUs (AMD EPYC).", "Our DFT code, r²SCAN+rVV10 single point (12 atoms, 36 k-points, spin-polarised): 17 s on 16 vCPUs (Intel Xeon).", "Our DFT code, r²SCAN+rVV10 relaxation, 3 runs (12 atoms): from 10 s (36 k-points, 2 steps) to 21 s (144 k-points, 2 steps) on 16 vCPUs (Intel Xeon), summing to 47 s.", "Our DFT code, r²SCAN+rVV10 single point with band energies, 2 runs (12 atoms, 36 k-points): 12 s (bands at 67 k-points) and 21 s (bands at 126 k-points) on 16 vCPUs (Intel Xeon).", "Together these used 27 vCPU-minutes."]}}